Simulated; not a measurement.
{"formula": "CuCl", "space_group": "F-43m", "property": "the gap and the moments in a hybrid functional", "method": {"name": "a hybrid functional, starting from the crystal as relaxed in r²SCAN", "program": "dft", "settings": {"hybrid": "PBE0"}, "run_in": "PBE0", "as_run": ["The DFT code calculated the crystal as relaxed in r²SCAN, with no atom moved, in PBE0, which has 25% exact exchange at every range, with the rest of exchange and correlation from PBE."], "in_general": "Bands and any moments are made self-consistent in the hybrid from the ground state's magnetic order, with atoms held and without spin–orbit coupling. The less a crystal screens, the more exact exchange it needs. In our tests against 125 nonmagnetic solids' measured gaps, HSE06 was mostly nearer where PBE0 gave under 5 eV, which averaged 0.5 too wide. PBE0 was nearer above. Beyond 6.5 eV both fell short. The DFT code gives the levels and the moments, and our own scripts find the band edges among them."}, "notes": ["The DFT code calculated the crystal as relaxed in r²SCAN, with no atom moved, in PBE0, which has 25% exact exchange at every range, with the rest of exchange and correlation from PBE."], "structure": {"cell": {"a": 5.357}, "sites": [["Cu", "4a", 0, 0, 0], ["Cl", "4c", 0.25, 0.25, 0.25]], "relaxed_in": "r²SCAN", "starting_structure": "a measured one from the Crystallography Open Database"}, "values": {"band_gap_by_PBE0_in_eV": 3.12}, "notes_on_the_results": {"notes": ["Band gap (PBE0): 3.12 eV, direct, at Γ. r²SCAN's own gap is 0.97 eV, and direct."]}, "run_times": {"this_calculation": ["PBE0 single point (2 atoms, 7×7×7 k-mesh): 3 s on 16 vCPUs (Intel Xeon)."]}}